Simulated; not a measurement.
{"formula": "RbCdRhF6", "space_group": "Imma", "property": "spin–orbit splittings at the band edges", "method": {"name": "r²SCAN with spin–orbit coupling", "program": "dft", "known_error": "In our tests on 11 semiconductors with no atom heavier than tellurium, r²SCAN's split-off energies were typically 5% under the measured ones (in Carrier and Wei, arXiv:cond-mat/0403409), while its gaps are usually too narrow, and its spin splittings have had only one test against measurement (Sakano et al., arXiv:1205.3005)."}, "notes": ["The bands, and so the gap, were made self-consistent with spin–orbit coupling, with no atom moved.", "The crystal has an inversion, which with time reversal keeps every level twofold, so no band's spins are split.", "The remaining notes are on the crystal's structure and ground state.", "In our tests on compounds of Rh, Ir, Pd, Pt or Au with oxygen or a halogen, the gap in r²SCAN was typically 30 to 50% narrower than HSE06's, which may itself be too wide."], "values": {"r²SCAN_gap_without_the_coupling_eV": 1.58, "r²SCAN_gap_with_the_coupling_eV": 1.53, "valence_top_at": "Γ", "conduction_bottom_at": "Γ", "valence_spin_splitting_meV": 0, "valence_spin_splitting_coefficient_α_eV_Å": 0, "conduction_spin_splitting_meV": 0, "conduction_spin_splitting_coefficient_α_eV_Å": 0}, "structure": {"cell": {"a": 7.555, "b": 7.605, "c": 10.693}, "sites": [["Rb", "4e", 0, 0.25, 0.621], ["Cd", "4a", 0, 0, 0], ["Rh", "4c", 0.25, 0.25, 0.25], ["F", "4e", 0, 0.25, 0.3061], ["F", "4e", 0, 0.25, 0.9005], ["F", "16j", 0.2296, 0.0624, 0.1235]], "relaxed_in": "r²SCAN", "starting_structure": "a calculated one from the Alexandria database"}, "ground_state": {"method": "r²SCAN", "program": "dft", "energy_above_hull_meV_per_atom": 32, "magnetic_order": "none"}, "notes_on_the_results": {"notes": ["Without the coupling, neither edge is a threefold level that lies clear of the other bands, so no split-off energy is given."]}, "run_times": {"this_property": ["r²SCAN+SOC single point with band energies (18 atoms, 3×3×3 k-mesh, with a search for the band edges over many further k-points): 15 s on 16 vCPUs (Intel Xeon)."]}}